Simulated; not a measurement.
{"formula": "VPd15Bi4", "space_group": "P4/mmm", "property": "magnetic ground state among collinear orders", "method": {"name": "r²SCAN", "program": "dft", "known_error": "On metals of V to Ni other than oxides and halides in our tests, it told rightly whether a magnet has a net moment or is an antiferromagnet in 82 of 96, made strong magnets' net moments 14% too large on average, and gave moments to 13 of 22 that have no magnetic order. Its competing phases and elements may have used any of our builds. Put on one zero, their energies agreed within 0.13 meV per atom in nine of ten, but about one magnetic run in fifty ended in another state."}, "notes": ["The moments are spins alone, and a site's is that within a sphere whose radius is about 0.4 of its atom's shortest bond.", "A label such as Pd3 counts that element's sites, in the structure's order.", "The values with spin–orbit coupling rest on a further run, with no atom moved and the spins started along c. All the others leave it out.", "The polarisation is averaged over about 0.1 eV.", "Moments that are too large can reverse the polarisation's sign, as they do in iron.", "In our tests r²SCAN made most magnetic metals' net moments too large, a few by over half. A weak moment can be several times too large, and even a large one may not be real."], "caution": "Some of these results are doubtful; see the notes after them.", "structure": {"cell": {"a": 4.064, "c": 20.264}, "sites": [["V", "1a", 0, 0, 0], ["Pd", "1c", 0.5, 0.5, 0], ["Pd", "2e", 0, 0.5, 0.5], ["Pd", "2h", 0.5, 0.5, 0.1957], ["Pd", "2h", 0.5, 0.5, 0.3986], ["Pd", "4i", 0, 0.5, 0.0904], ["Pd", "4i", 0, 0.5, 0.296], ["Bi", "2g", 0, 0, 0.1909], ["Bi", "2g", 0, 0, 0.3969]], "relaxed_in": "r²SCAN", "starting_structure": "a calculated one from the Alexandria database"}, "values": {"magnetic_order": "ferromagnetic", "kind_of_order_is_decided_in_this_method": true, "net_moment_μB_per_formula_unit": 2.47, "magnetisation_T": 0.086, "site_moments_μB": {"V": 1.96, "Pd3": 0.05}, "spin_polarisation_at_fermi_level_percent": 10, "with_spin_orbit": {"sizes_of_spin_moments_μB": {"V": 1.89}, "net_spin_moment_μB_per_formula_unit": 2.17}, "without_it_on_the_same_k_points": {"sizes_of_spin_moments_μB": {"V": 1.97}, "net_spin_moment_μB_per_formula_unit": 2.47}, "list_of_orders": [{"order": "spins opposed in all of the V–V pairs at 4.06 Å and none at 20.26 Å", "energy_meV_per_magnetic_atom": -19.8}, {"order": "spins opposed in all of the V–V pairs at 4.06 Å and all at 20.26 Å", "energy_meV_per_magnetic_atom": -5.4}, {"order": "spins opposed in none of the V–V pairs at 4.06 Å and all at 20.26 Å", "energy_meV_per_magnetic_atom": -0.4}, {"order": "parallel spins", "energy_meV_per_magnetic_atom": 0}]}, "ground_state": {"method": "r²SCAN", "program": "dft", "energy_above_hull_meV_per_atom": 24}, "notes_on_the_results": {"notes": ["By their coarse meshes of k-points, the list's energies can be several meV off.", "This is the lowest state found from seven collinear starts. The list's distances and energies, per V, are from rougher runs with fewer k-points, on the structure relaxed from parallel spins. With the two compared states relaxed and with the full k-points, the best other state lies 15.0 meV per V higher. The list leaves out further states, from +10.9 up.", "Spin–orbit coupling takes the ground state's density of states at the Fermi level from 0.58 to 0.70 per eV per atom."]}}